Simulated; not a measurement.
{"material": "amorphous SiO₂/largely crystalline HfO₂ with an oxide layer of 50% Na and 50% Ti", "family": "dipole layers between amorphous silica and largely crystalline hafnia", "design": {"dopant": "Ti", "codopant": "Na", "share": 50}, "added_cations_1e14_per_cm2": {"Na": 3.63, "Ti": 3.63}, "method": "Learned potentials made this structure. NEP89 quenched the two films, and PET-MAD relaxed them, and then, with every mass set to 25 u, melted the middle of the stack at 5000 K, held it at 3200 K for 4.5 ps, cooled it to 1400 K in 9 ps and then to 100 K, and relaxed it. r²SCAN at 500 eV (PAW, Γ point, dipole correction) then relaxed it for up to 12 steps, towards 0.12 eV/Å. Atoms tagged 0 stayed where the potentials put them, and those tagged 2 moved as one body. The undoped stacks' and crystalline oxides' values were calculated beforehand in the DFT code, with the same PAW files. A threshold shift is the vacuum step of a blank, which is the same stack with a layer of HfO₂, less this stack's.", "check_against_measurements": "This method missed its check: for six elements, differences between mean shifts were 0.32 V off, where 0.25 was allowed and predicting no change gives 0.44. That supports a large change's direction, and not its size. The other quantities are unchecked. No measured shift was compared for Na. Measured with Ti alone, in other stacks: about +0.25 V for 1 nm of its oxide (Maeng et al., Applied Physics Letters 96, 082905, 2010).", "limits": "There is no silicon channel, gate metal or fixed charge, and the layer was put at the interface by hand. The potentials have no explicit long-range electrostatics. PET-MAD's energies favour large dipoles more than r²SCAN's do, so it probably exaggerates differences between layers. The slab's free faces can set its gap. The melt's height is fixed by an assumed volume for each oxide, which the added thickness mostly repeats.", "note": "This is one small glass. Its step scatters from glass to glass by 0.6 to 1.2 V, depending on the layer, so only the mean of many is a prediction. A state's shares are as the DFT code divides it among the atoms, and another division would give other shares.", "zero_of_the_shifts": "The blank only adds HfO₂ to HfO₂, which should shift nothing, yet its vacuum step lies 0.26 ± 0.05 V from that of the stack with no layer, for an unknown cause. So the zero of these shifts is unsure by about that much, and those from the blank were mostly more negative than the measured ones.", "threshold_shift_of_all_cells_V": {"mean": -0.97, "standard_error": 0.075, "cells": 127, "mean_from_the_stack_with_no_layer": -0.704}, "r2SCAN": {"vacuum_step_hafnia_less_silica_eV": 0.782, "slab_gap_eV": 2.406, "highest_filled_state_shares": {"O": 0.95, "Si": 0.0, "Hf": 0.04, "Ti": 0.01, "Na": 0.01}, "lowest_empty_state_shares": {"O": 0.24, "Si": 0.03, "Hf": 0.01, "Ti": 0.71, "Na": 0.01}, "threshold_shift_V": -2.2, "largest_force_left_eV_per_angstrom": 0.267, "dopants": {"Na": {"effective_coordination_number": 5.09, "oxygen_bond_angstrom": 2.408, "share_of_its_oxygens_on_Si": 0.59, "share_of_its_oxygens_on_Hf": 0.5}, "Ti": {"effective_coordination_number": 4.48, "oxygen_bond_angstrom": 1.876, "share_of_its_oxygens_on_Si": 0.35, "share_of_its_oxygens_on_Hf": 0.59}}, "Si_O_Si_bridges": 43, "oxygens_on_one_Si": 10, "O_O_bonds": 0}, "structure_from_the_learned_potentials": {"cell_angstrom": [10.5, 10.5, 29.0], "elements": "O O O O O O Si O O O O O Si Si O O Si O O Si O O Si Si O O O Si O Si Si O O O O O Si O O O Si O O Si Si Si O Si Si Si Si Si O O Si Si O O O O O Si O O Si O O O O O O O Hf O Hf Hf O Hf Hf Hf O Hf O O O O O O O Hf Hf O Hf Hf O O O O Hf O O O Hf O O O O Hf O O O O O Hf O O O Hf Hf Hf O Hf O O O Hf Hf O O O O O O O O O O Hf Hf O O O Hf O Ti Na O Na Na O Na O O Ti O O O Ti O O O Ti", "tags": "110111010000111101000011111101010110011010100010111110011111100110000001211121212222122121212111212211212112111221112111122221221122122221211122111111111111111111", "positions_angstrom": [[6.783, 4.632, 11.229], [1.798, 9.536, 13.432], [5.738, 10.232, 6.566], [0.951, 4.8, 12.314], [3.288, 3.503, 11.819], [5.37, 9.371, 10.321], [6.43, 6.566, 7.794], [9.184, 5.958, 10.968], [1.25, 0.537, 7.679], [0.655, 1.933, 5.559], [3.642, 8.702, 7.004], [6.142, 5.999, 9.316], [8.538, 9.593, 12.128], [4.121, 8.303, 10.627], [10.016, 1.433, 9.42], [3.753, 8.414, 14.639], [0.728, 7.141, 8.195], [2.208, 2.265, 9.708], [9.621, 7.134, 5.648], [8.644, 1.46, 8.533], [10.139, 5.967, 7.952], [3.02, 0.403, 5.886], [3.675, 2.77, 10.475], [9.28, 8.494, 15.974], [5.736, 7.033, 14.126], [9.143, 8.7, 10.87], [0.374, 7.518, 12.417], [8.17, 5.075, 11.95], [0.461, 9.756, 5.453], [4.18, 7.181, 13.637], [0.999, 1.764, 8.716], [4.174, 7.583, 12.044], [2.16, 6.698, 7.543], [0.704, 7.236, 9.826], [5.472, 0.46, 16.042], [4.944, 6.432, 7.08], [1.363, 0.512, 6.062], [7.473, 2.994, 9.163], [7.948, 7.896, 15.178], [7.773, 0.113, 8.307], [4.235, 0.019, 10.003], [8.379, 9.39, 6.137], [4.806, 3.639, 9.632], [7.14, 9.61, 7.194], [4.124, 10.233, 6.943], [3.674, 7.267, 7.715], [1.402, 2.24, 16.962], [10.28, 2.947, 6.543], [10.079, 7.353, 11.017], [7.276, 7.393, 13.801], [0.432, 8.672, 13.549], [6.366, 4.213, 9.715], [8.704, 3.611, 12.378], [0.056, 8.493, 7.6], [9.87, 8.713, 6.147], [2.975, 9.842, 14.55], [0.077, 8.122, 15.015], [3.006, 9.535, 10.509], [4.425, 1.373, 10.813], [7.94, 6.044, 13.219], [9.191, 10.073, 16.23], [9.252, 5.818, 6.596], [8.962, 2.128, 7.081], [7.375, 8.642, 12.758], [5.046, 1.394, 14.819], [9.746, 4.379, 5.952], [3.961, 7.389, 9.31], [6.796, 8.162, 7.857], [7.65, 5.815, 7.002], [4.055, 0.388, 8.437], [0.745, 3.134, 7.859], [9.784, 9.769, 13.174], [5.273, 6.577, 22.017], [1.708, 4.01, 19.349], [5.335, 0.346, 18.2], [8.611, 5.687, 17.945], [5.273, 2.693, 23.49], [7.063, 8.291, 19.4], [3.523, 3.989, 23.12], [2.01, 0.331, 17.817], [1.773, 2.694, 23.492], [7.024, 9.24, 23.118], [0.023, 0.211, 21.732], [7.023, 2.74, 21.535], [3.654, 1.722, 17.77], [5.276, 7.946, 23.488], [5.273, 10.386, 23.542], [0.113, 0.632, 18.482], [3.521, 2.739, 21.535], [10.41, 3.422, 15.918], [3.523, 9.24, 23.118], [8.888, 9.348, 19.454], [7.021, 3.99, 23.12], [0.027, 2.566, 19.27], [6.963, 9.645, 17.847], [1.545, 4.713, 16.592], [3.523, 0.212, 21.728], [6.975, 1.696, 17.988], [8.771, 6.576, 22.018], [0.027, 7.99, 21.531], [3.719, 9.618, 17.864], [8.728, 1.629, 19.907], [0.024, 9.237, 23.119], [1.952, 1.542, 19.833], [3.524, 5.462, 21.731], [8.954, 4.13, 19.336], [5.193, 1.567, 19.886], [1.773, 6.576, 22.015], [2.151, 10.377, 15.813], [6.896, 4.432, 17.824], [3.73, 4.245, 17.738], [8.774, 7.945, 23.489], [8.773, 10.386, 23.547], [7.165, 3.089, 19.43], [8.107, 0.643, 11.967], [5.243, 6.835, 19.925], [0.024, 2.737, 21.538], [8.655, 0.403, 18.017], [10.451, 7.924, 19.354], [3.58, 2.913, 19.459], [1.573, 9.088, 18.935], [5.274, 1.326, 22.017], [3.524, 7.989, 21.533], [1.773, 5.135, 23.543], [5.273, 5.136, 23.544], [5.264, 5.578, 18.368], [1.773, 1.326, 22.019], [8.774, 2.695, 23.492], [6.793, 6.914, 17.86], [5.296, 4.121, 19.772], [8.77, 5.136, 23.546], [7.022, 5.462, 21.73], [1.87, 6.821, 19.935], [7.027, 7.99, 21.532], [1.773, 7.944, 23.487], [7.026, 0.214, 21.73], [1.774, 10.385, 23.545], [3.497, 8.219, 19.375], [0.022, 3.99, 23.122], [3.515, 6.732, 17.964], [5.305, 9.338, 19.707], [8.646, 6.813, 19.859], [8.775, 1.327, 22.021], [0.021, 5.462, 21.732], [1.916, 5.517, 18.29], [0.796, 1.154, 13.902], [3.973, 0.486, 13.927], [5.787, 8.57, 16.141], [7.264, 3.017, 16.136], [1.672, 3.237, 14.573], [0.369, 4.451, 10.192], [9.285, 2.209, 14.525], [9.434, 2.479, 17.383], [2.854, 3.221, 16.365], [3.304, 5.87, 13.825], [0.191, 6.058, 18.354], [9.17, 4.917, 16.176], [2.313, 4.374, 13.175], [9.367, 7.73, 17.381], [6.425, 1.935, 14.014], [4.299, 2.777, 15.268], [8.088, 2.076, 13.209]]}, "structure_after_r2SCAN": {"cell_angstrom": [10.5, 10.5, 29.0], "elements": "O O O O O O Si O O O O O Si Si O O Si O O Si O O Si Si O O O Si O Si Si O O O O O Si O O O Si O O Si Si Si O Si Si Si Si Si O O Si Si O O O O O Si O O Si O O O O O O O Hf O Hf Hf O Hf Hf Hf O Hf O O O O O O O Hf Hf O Hf Hf O O O O Hf O O O Hf O O O O Hf O O O O O Hf O O O Hf Hf Hf O Hf O O O Hf Hf O O O O O O O O O O Hf Hf O O O Hf O Ti Na O Na Na O Na O O Ti O O O Ti O O O Ti", "tags": "110111010000111101000011111101010110011010100010111110011111100110000001211121212222122121212111212211212112111221112111122221221122122221211122111111111111111111", "positions_angstrom": [[6.97, 4.592, 11.175], [2.08, 9.217, 13.432], [5.738, 10.232, 6.566], [0.951, 4.614, 13.086], [3.084, 3.575, 11.671], [5.407, 9.372, 10.299], [6.43, 6.566, 7.794], [9.5, 5.67, 10.893], [1.25, 0.537, 7.679], [0.655, 1.933, 5.559], [3.642, 8.702, 7.004], [6.142, 5.999, 9.316], [8.784, 9.333, 12.15], [4.196, 8.269, 10.639], [10.022, 1.421, 9.41], [4.075, 8.15, 14.617], [0.728, 7.141, 8.195], [2.226, 2.231, 9.674], [9.621, 7.134, 5.648], [8.644, 1.46, 8.533], [10.139, 5.967, 7.952], [3.02, 0.403, 5.886], [3.672, 2.766, 10.448], [9.608, 8.081, 15.924], [6.018, 6.726, 14.0], [9.291, 8.419, 10.878], [0.663, 7.23, 12.324], [8.413, 4.86, 11.867], [0.461, 9.756, 5.453], [4.457, 6.96, 13.573], [0.999, 1.764, 8.716], [4.348, 7.461, 12.005], [2.16, 6.698, 7.543], [0.873, 7.187, 9.792], [5.882, 0.044, 15.971], [4.944, 6.432, 7.08], [1.363, 0.512, 6.062], [7.486, 2.915, 9.135], [8.236, 7.552, 15.155], [7.773, 0.113, 8.307], [4.244, 0.004, 10.014], [8.379, 9.39, 6.137], [4.863, 3.618, 9.667], [7.14, 9.61, 7.194], [4.124, 10.233, 6.943], [3.674, 7.267, 7.715], [1.808, 1.883, 16.985], [10.28, 2.947, 6.543], [10.277, 7.128, 10.984], [7.552, 7.139, 13.757], [0.732, 8.333, 13.494], [6.426, 4.175, 9.706], [8.908, 3.362, 12.184], [0.056, 8.493, 7.6], [9.87, 8.713, 6.147], [3.28, 9.573, 14.508], [0.39, 7.726, 14.942], [3.06, 9.491, 10.562], [4.397, 1.369, 10.828], [8.274, 5.841, 13.131], [9.58, 9.673, 16.163], [9.252, 5.818, 6.596], [8.962, 2.128, 7.081], [7.579, 8.446, 12.789], [5.446, 1.014, 14.783], [9.746, 4.379, 5.952], [3.961, 7.389, 9.31], [6.796, 8.162, 7.857], [7.65, 5.815, 7.002], [4.055, 0.388, 8.437], [0.745, 3.134, 7.859], [10.037, 9.407, 13.19], [5.717, 6.157, 21.954], [2.129, 3.622, 19.294], [5.768, -0.056, 18.148], [9.034, 5.297, 17.898], [5.716, 2.273, 23.427], [7.49, 7.872, 19.348], [3.966, 3.569, 23.057], [2.447, -0.048, 17.855], [2.217, 2.274, 23.43], [7.468, 8.82, 23.055], [0.467, -0.21, 21.669], [7.466, 2.319, 21.473], [4.1, 1.334, 17.72], [5.719, 7.525, 23.425], [5.716, 9.965, 23.479], [0.524, 0.234, 18.39], [3.964, 2.318, 21.472], [10.837, 3.149, 15.836], [3.966, 8.819, 23.055], [9.321, 8.938, 19.404], [7.464, 3.569, 23.057], [0.458, 2.187, 19.183], [7.392, 9.232, 17.791], [1.985, 4.352, 16.518], [3.966, -0.209, 21.665], [7.408, 1.291, 17.927], [9.214, 6.155, 21.955], [0.47, 7.57, 21.469], [4.141, 9.219, 17.818], [9.164, 1.228, 19.82], [0.467, 8.817, 23.056], [2.398, 1.136, 19.755], [3.968, 5.042, 21.668], [9.413, 3.708, 19.252], [5.638, 1.169, 19.818], [2.216, 6.155, 21.953], [2.51, 10.043, 15.824], [7.332, 4.024, 17.786], [4.138, 3.862, 17.721], [9.217, 7.524, 23.426], [9.216, 9.966, 23.484], [7.599, 2.678, 19.379], [8.438, 0.382, 11.911], [5.685, 6.435, 19.865], [0.467, 2.317, 21.475], [9.059, -0.014, 18.004], [10.885, 7.522, 19.316], [4.024, 2.52, 19.421], [2.008, 8.703, 18.944], [5.718, 0.906, 21.954], [3.968, 7.568, 21.47], [2.216, 4.715, 23.48], [5.716, 4.715, 23.482], [5.696, 5.166, 18.331], [2.216, 0.905, 21.957], [9.218, 2.274, 23.43], [7.206, 6.507, 17.802], [5.732, 3.72, 19.733], [9.213, 4.715, 23.483], [7.465, 5.041, 21.667], [2.325, 6.404, 19.861], [7.47, 7.57, 21.469], [2.216, 7.524, 23.424], [7.469, -0.207, 21.667], [2.217, 9.965, 23.482], [3.937, 7.814, 19.329], [0.465, 3.569, 23.059], [3.967, 6.349, 17.895], [5.739, 8.938, 19.646], [9.083, 6.405, 19.791], [9.218, 0.907, 21.958], [0.464, 5.042, 21.669], [2.357, 5.136, 18.243], [0.529, 0.263, 14.982], [4.319, 0.177, 13.889], [6.031, 8.148, 16.166], [7.711, 2.621, 16.093], [2.178, 2.763, 14.627], [0.734, 4.02, 10.946], [9.633, 1.972, 14.404], [9.865, 2.122, 17.233], [3.283, 2.793, 16.366], [3.621, 5.633, 13.804], [0.624, 5.685, 18.277], [9.58, 4.602, 16.102], [2.515, 4.136, 13.421], [9.739, 7.338, 17.329], [6.799, 1.568, 13.941], [4.776, 2.413, 15.284], [8.429, 1.822, 13.125]]}, "run_times": ["melt and quench of 2 cells with the learned potential PET-MAD, 64 runs (162 atoms): 1,758 to 5,861 s each on 4 vCPUs (AMD EPYC, Intel Xeon).", "r²SCAN relaxation, 127 runs (162 atoms): 90 to 885 s each on 16 vCPUs (AMD EPYC, Intel Xeon).", "HSE06 single point, 4 runs (162 atoms): 445 to 780 s each on 16 vCPUs (AMD EPYC, Intel Xeon)."]}